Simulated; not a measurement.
{"material": "amorphous Si₁₅As₆Se₇₉", "family": "selector and phase-change alloys", "design": {"base": "Se", "second": "Si", "second_percent": 15, "third": "As", "third_percent": 6, "fourth": null, "fourth_percent": 0}, "nominal_atomic_percent": {"As": 6.0, "Se": 79.0, "Si": 15.0}, "method": "A learned potential (a NEP) cooled 6 melts of about 100 atoms (starting temperature 1200 K) at 0.7 K/ps, under 0.3 GPa, and another, PET-MAD, annealed them. r²SCAN+rVV10 then relaxed each glass's atoms and volume at 0 K. The melts were cooled under a load, which was chosen to bring six trial glasses near their measured densities. So fast a quench leaves more disorder than a real glass has, and the composition may really crystallise or unmix. VASP then calculated the cells in r²SCAN+rVV10 at one k-point, without spin. A learned potential proposes how the ions follow a strain or a field, and directions in which it slides are pinned. That can leave one cell's modulus a fifth too high. The moduli are Voigt's averages, an upper bound. Neighbours are counted within 0.4 Å of the sum of their covalent radii but not across four-membered rings, and their means are over the atoms. The mean bond length averages each kind of bond's median. The formation energy is from the elements' crystals and molecules, with no correction. The electrons' responses are plain r²SCAN's. The spectrum is of independent electrons on a finer mesh, with the empty bands raised by HSE06's shift. Tauc's line is fitted where α is 100,000 to 400,000 per cm. The index is at 1550 nm, from that spectrum alone. The index leaves out the defects' absorption, below the Tauc gap or under 0.25 eV in r²SCAN. A nearly gapless cell's index can be a fifth from the others'.", "check_against_measurements": {"summary": "Against measurements on chalcogenide films and glasses, this method's mean error, and its root-mean-square error in a change, were: density 3% low and 4% (32 cases, and 1 with no value); Young's modulus 14% low and 20% (32 cases); index 7% high and 11% (18 cases); dielectric constant κ 4% high and 24% (8 cases, and 2 with no value); Tauc gap 22% low and 29% (27 cases). Over amorphous materials of all sorts, they were 1% high and 2% for 50 bond lengths, and 1% high and 13% for 53 coordination numbers. Between like materials the Tauc gap did no better than predicting no change. There were too few cases to judge dielectric constant κ. No formation energy or thermal conductivity was compared.", "properties": {"density": {"bar": "met", "least_change_taken_as_resolved": "10%"}, "Young's modulus": {"bar": "missed, with an error in a change of 20%, against a bar of 13% and 44% for predicting no change", "least_change_taken_as_resolved": "22%"}, "refractive index": {"bar": "missed, with an error in a change of 11%, against a bar of 3.5% and 22% for predicting no change", "least_change_taken_as_resolved": "13%"}, "mean bond length": {"bar": "missed, with an error in a change of 2.7% among films, against a bar of 2% and 22% for predicting no change", "least_change_taken_as_resolved": "4%"}, "mean coordination number": {"bar": "missed, with an error in a change of 13% (15% among films), against a bar of 10% and 69% for predicting no change", "least_change_taken_as_resolved": "17%"}}, "failed": {"Tauc gap, between like materials": "an error in a change of 29%, against a bar of 9% and 24% for predicting no change"}}, "remarks": ["Tauc's line is fitted to the cells' mean r²SCAN spectrum of independent electrons, raised by that much, where α is 100,000 to 400,000 cm⁻¹."], "density_g_per_cm3": {"mean": 3.806, "standard_error": 0.039, "cells": 6}, "youngs_modulus_gpa": {"mean": 12.27, "standard_error": 0.865, "cells": 5}, "refractive_index": {"mean": 2.408, "standard_error": 0.046, "cells": 4}, "static_dielectric_constant": {"mean": 7.138, "standard_error": 0.377, "cells": 4}, "tauc_gap_ev": {"mean": 1.708, "standard_error": 0.07, "cells": 4}, "mean_coordination": {"mean": 2.36, "standard_error": 0.0, "cells": 6}, "mean_bond_length_angstrom": {"mean": 2.337, "standard_error": 0.002, "cells": 6}, "formation_energy_ev_per_atom": {"mean": -0.15, "standard_error": 0.004, "cells": 6}, "neighbours": {"As": {"Se": {"number": 3.028, "median_distance_angstrom": 2.433}}, "Se": {"As": {"number": 0.23, "median_distance_angstrom": 2.433}, "Se": {"number": 1.008, "median_distance_angstrom": 2.365}, "Si": {"number": 0.759, "median_distance_angstrom": 2.289}}, "Si": {"Se": {"number": 4.0, "median_distance_angstrom": 2.289}}}, "spectrum": {"note": "Near and below the gap it includes the defect states that so fast a quench leaves.", "photon_energy_ev": [0.7, 1.2, 1.7, 2.2, 2.7, 3.2, 3.7, 4.2, 4.7], "epsilon_2": [0.0, 0.092, 0.292, 1.115, 2.502, 4.085, 5.334, 5.856, 5.939]}, "notes_on_the_results": {"remarks": ["Cell 1 gave no elastic constants. They came out unstable, which this method's noise can cause.", "HSE06's highest filled and lowest empty levels at Γ, which may be a defect's, lie 2.12, 1.67, 0.97, 2.04 eV apart in the cells. It puts the six levels on each side of the gap 0.63 eV further apart, on average, than r²SCAN does.", "The cells' own indices are 2.297, 2.519, 2.432, 2.381, and those cells' mean density is 3.832 g/cm³."]}, "run_times": ["melt and quench on a learned NEP in LAMMPS, and an anneal on PET-MAD-S 1.6, 6 runs (100 atoms): 719 to 793 s each on 4 vCPUs (Intel Xeon).", "r²SCAN+rVV10 relaxation in VASP, 6 runs (100 atoms): 263 to 2,231 s each on 16 vCPUs (AMD EPYC, Intel Xeon).", "r²SCAN response to a field in VASP, 4 runs (100 atoms): 1,042 to 1,936 s each on 16 vCPUs (AMD EPYC, Intel Xeon).", "r²SCAN+rVV10 force constants in VASP, 4 runs (100 atoms): 418 to 808 s each on 16 vCPUs (AMD EPYC, Intel Xeon).", "r²SCAN+rVV10 elastic constants in VASP, with no result: 861 s on 16 vCPUs (AMD EPYC).", "HSE06 levels in VASP, 4 runs (100 atoms): 136 to 223 s each on 16 vCPUs (AMD EPYC, Intel Xeon).", "r²SCAN optical spectrum in VASP, 4 runs (100 atoms): 430 to 713 s each on 16 vCPUs (AMD EPYC, Intel Xeon).", "r²SCAN+rVV10 elastic constants in VASP, 5 runs (100 atoms): 659 to 1,114 s each on 16 vCPUs (AMD EPYC, Intel Xeon)."]}